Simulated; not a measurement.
{"formula": "Cu2ZnSiSe2S2", "space_group": "C2", "property": "lattice thermal conductivity", "of": {"temperature_K": 600}, "method": {"name": "the phonons' Boltzmann equation with three-phonon, four-phonon and isotope scattering, and wave-like tunnelling between branches, on forces from r²SCAN", "program": "The DFT code, phono3py 4.13 and FourPhonon 1.3, with our own scripts for the force constants", "known_error": "In our test of r²SCAN near 300 K on 7 crystals with such strongly damped phonons, it was typically a factor of 1.4 from the measured value, and mostly too low."}, "notes": ["Se and S are ordered here on sites with like surroundings, over which a real sample may mix them at random. The conductivity is the ordered model's. Scattering by disorder is left out, so the disordered alloy's may be several times lower, above all where it mixes unlike masses.", "The conductivity is a mean over directions, for the perfect lattice as it is at 0 K, whether or not that survives to this temperature.", "The force constants were fitted to the forces in 178 randomly displaced supercells, with Born charges found by perturbation theory with r²SCAN.", "The strongest bonds set the cubic forces' share, which says little of a loosely held atom.", "The carriers' medians are weighted by the heat that each mode carries, and that of the free path needn't be the product of the other two. These medians follow whichever modes still carry the heat, so more scattering can raise them.", "Branches are counted from the lowest at each wavevector.", "The phonons' mesh has 1,210 wavevectors, and a listed mode's share of the heat is that of all its equivalent wavevectors together. The modes nearest Γ also stand for the longer waves that the mesh misses, so their shares, and those of the lowest frequencies, depend on the mesh. The four-phonon rates are sampled at random, so the lifetime and share of a mode that is scattered mostly that way can be far off.", "Tunnelling between branches is in the conductivity, and is left out of the shares of the heat and of the medians.", "The grains' walls are taken to scatter every phonon. The values by axis within one grain have the bulk crystal's tunnelling.", "Wavevectors q are in the reciprocal axes of the conventional cell.", "The remaining notes are on the crystal's structure and ground state.", "r²SCAN puts Cu's and Ag's filled d levels too high, so such a compound's gap is typically 0.6 to 1.1 eV too narrow, and can close."], "caution": "Some of these results are doubtful; see the notes after them.", "structure": {"cell": {"a": 12.006, "b": 5.363, "c": 5.373, "beta": 116.04}, "sites": [["Cu", "4c", 0.2502, 0, 0.2811], ["Zn", "2a", 0, 0.4911, 0], ["Si", "2b", 0, 0.0148, 0.5], ["Se", "4c", 0.1277, 0.7682, 0.8631], ["S", "4c", 0.1204, 0.2381, 0.3859]], "relaxed_in": "r²SCAN", "starting_structure": "a calculated one from the Open Quantum Materials Database"}, "values": {"conductivity_W_per_m_K": 2.6, "conductivity_by_axis_W_per_m_K": {"a": 2.6, "b": 2.6, "c": 2.6}, "isotopically_pure_conductivity_W_per_m_K": 2.6, "conductivity_in_100_nm_grains_W_per_m_K": 1.5, "conductivity_by_axis_within_one_100_nm_grain_W_per_m_K": {"a": 1.4, "b": 1.5, "c": 1.5}, "frequency_below_which_heat_is_carried_in_100_nm_grains_cm-1": {"50%": 44, "90%": 78}, "percent_of_heat_by_the_lowest_three_branches_in_100_nm_grains": 89, "lattice_thermal_diffusivity_mm2_per_s": 1.2, "isochoric_heat_capacity_MJ_per_m3_K": 2.08, "heat_carriers": {"median_free_path_nm": 78, "median_speed_km_per_s": 2.8, "median_lifetime_ps": 23, "percent_of_heat_capacity_that_carries_half_the_heat": 0.23}, "frequency_below_which_heat_is_carried_cm-1": {"50%": 32, "90%": 62}, "percent_of_heat_by_frequency_cm-1": {"0 to 20": 23, "20 to 30": 19, "30 to 40": 18, "40 to 50": 17, "50 to 60": 10, "60 to 70": 5, "70 to 80": 1, "80 to 90": 1, "over 90": 4}, "percent_of_heat_by_branch": {"1": 38, "2": 31, "3": 25, "4": 1, "5": 1, "6": 1, "7 to 24": 4}, "modes_that_carry_the_most_heat": [{"branch": 1, "at": "q = (0, 0, 1/11)", "equivalent_wavevectors": 2, "frequency_cm-1": 16, "speed_km_per_s": 3.0, "lifetime_ps": 130, "percent_of_heat": 4.0}, {"branch": 3, "at": "q = (0, 1/11, 0)", "equivalent_wavevectors": 2, "frequency_cm-1": 27, "speed_km_per_s": 4.7, "lifetime_ps": 53, "percent_of_heat": 3.8}, {"branch": 2, "at": "q = (1/5, 0, 0)", "equivalent_wavevectors": 2, "frequency_cm-1": 19, "speed_km_per_s": 3.0, "lifetime_ps": 94, "percent_of_heat": 2.8}, {"branch": 3, "at": "q = (1/5, 0, 0)", "equivalent_wavevectors": 2, "frequency_cm-1": 29, "speed_km_per_s": 4.6, "lifetime_ps": 40, "percent_of_heat": 2.8}, {"branch": 3, "at": "q = (1/5, 1/11, 0)", "equivalent_wavevectors": 4, "frequency_cm-1": 43, "speed_km_per_s": 4.8, "lifetime_ps": 21, "percent_of_heat": 2.8}, {"branch": 3, "at": "q = (0, 0, 1/11)", "equivalent_wavevectors": 2, "frequency_cm-1": 32, "speed_km_per_s": 5.0, "lifetime_ps": 33, "percent_of_heat": 2.8}, {"branch": 2, "at": "q = (1/5, 1/11, −1/11)", "equivalent_wavevectors": 4, "frequency_cm-1": 23, "speed_km_per_s": 3.0, "lifetime_ps": 52, "percent_of_heat": 2.7}, {"branch": 1, "at": "q = (1/5, 1/11, −1/11)", "equivalent_wavevectors": 4, "frequency_cm-1": 20, "speed_km_per_s": 2.3, "lifetime_ps": 84, "percent_of_heat": 2.5}], "heat_capacity_weighted_anharmonic_linewidth_percent_of_frequency": 5.9, "that_linewidth_without_four_phonon_scattering_percent": 3.9, "cubic_forces_at_classical_thermal_displacements_percent_of_harmonic": 29, "four_phonon_percent_of_heat_carrying_phonons_scattering": 21, "tunnelling_percent_of_conductivity": 6}, "ground_state": {"method": "r²SCAN", "program": "dft", "energy_above_hull_meV_per_atom": 10, "magnetic_order": "none"}, "notes_on_the_results": {"notes": ["The conductivity would be 28% higher without four-phonon scattering, and unchanged in the relaxation-time approximation.", "Our own correction for the longest sound waves, which phono3py's mesh samples poorly, gives 19% of the conductivity.", "Tunnelling isn't calculated again for the mean values without four-phonon scattering, with one isotope of each element and in grains, but is held at 0.16 W/(m K).", "By the fitted force constants, the lowest optical mode at Γ is 73 cm⁻¹, with 38% of its kinetic energy on Cu, 30% on Zn and 26% on Se; and the lowest mode of the waves that double the cell, at q = (1/2, 1/2, 1/2), is 56 cm⁻¹, with 64% of its kinetic energy on Cu and 28% on Se.", "At 600 K its phonons are strongly damped. Heat then also shifts their frequencies, which is left out, and can change the value by a third or more.", "A separate calculation of its harmonic spectrum, by frozen waves, found no imaginary mode at its own wavevectors."]}, "run_times": {"this_property": ["Drawing of randomly displaced supercells: 2 s on 4 vCPUs (AMD EPYC).", "r²SCAN single point, 78 runs: from 11 s (40 atoms, 9 k-points) to 29 s (40 atoms, 24 k-points) on 16 vCPUs (AMD EPYC), summing to 21 min.", "r²SCAN single point, 104 runs: from 17 s (24 atoms, 9 k-points) to 45 s (40 atoms, 2×2×2 k-mesh) on 4 vCPUs (AMD EPYC), summing to 53 min.", "r²SCAN DFPT permittivity and Born charges with their ground state (8 atoms, 128 k-points, further k-points of its own for the field's response): 56 s on 16 vCPUs (AMD EPYC).", "phono3py and FourPhonon, phonon Boltzmann transport with three-phonon scattering and randomly sampled four-phonon processes, after a fit of force constants to given forces (8 atoms, 1,210 three-phonon q-points): 5.4 min on 16 vCPUs (AMD EPYC).", "Together these used 11 vCPU-hours."]}}